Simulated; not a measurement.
{"formula": "MnP2O7", "space_group": "P6_3/m", "property": "Bader charges", "method": {"name": "r²SCAN+U (U = 1.7 eV on Mn), with Bader's analysis of the density", "program": "our DFT code", "known_error": "In our tests on over 100 crystals, our DFT code's and VASP's mean charges of an element differed by 0.01 e in the median, and by about 0.3 e at most, in perchlorates, where our DFT code's match a calculation with all the electrons."}, "notes": ["Sites are numbered by element in the order of the structure's list, and are given only where an element's atoms differ by 0.05 e or more.", "A Bader charge is not an oxidation state: in a salt it's usually smaller, and in an alloy it also counts how the atoms share the space.", "Our own script averages the atoms' charges, and gives any maximum of the density on a bond between two like atoms of a non-metal or metalloid to those atoms.", "The remaining notes are on the crystal's structure and ground state.", "In our tests on oxides, the gap in r²SCAN with a U missed measured ones by 0.5 eV on average, and was about as often too wide as too narrow.", "r²SCAN+U can choose the wrong magnetic order, or give one to a crystal that really has none."], "caution": "The crystal's structure or ground state is in some doubt; see the notes after the results.", "values": {"mean_charges_e": {"Mn": 2.17, "P": 3.91, "O": -1.43}, "charges_of_unlike_sites_e": {"O1": -1.61, "O2": -1.4}, "mean_basin_volumes_Å3": {"Mn": 6.5, "P": 2.8, "O": 14.7}}, "structure": {"cell": {"a": 4.795, "c": 12.298}, "sites": [["Mn", "2b", 0, 0, 0], ["P", "4f", "1/3", "2/3", 0.1225], ["O", "2c", "1/3", "2/3", 0.25], ["O", "12i", 0.0527, 0.3409, 0.0897]], "relaxed_in": "r²SCAN+U (U = 1.7 eV on Mn)", "starting_structure": "a calculated one from the Materials Project"}, "ground_state": {"method": "r²SCAN+U", "program": "our DFT code", "energy_above_hull_meV_per_atom": 9, "magnetic_order": "ferromagnetic", "kind_of_order_is_decided_in_this_method": false}, "notes_on_the_results": {"notes": ["The basins leave out 6% of the cell, where the density is under 0.001 electrons per bohr³.", "The remaining notes are on the crystal's structure and ground state.", "The crystal lies 9 meV per atom above another structure of this formula, one from the Materials Project in space group P-1.", "The magnetic order is undecided, since the lowest states are too close to rank with confidence.", "The gap depends on the order: in r²SCAN+U and on the same k-points, another state, with opposed spins and no net moment, has a gap that is 0.08 eV wider."]}, "run_times": {"this_property": ["Our DFT code, r²SCAN+U single point with Bader charges (20 atoms, 256 k-points, spin-polarised): 23 s on 16 vCPUs (AMD EPYC)."]}}